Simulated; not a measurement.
{"formula": "InSnSbSe", "space_group": "R3m", "property": "Mössbauer parameters", "of": {"nucleus": "119Sn"}, "method": {"name": "r²SCAN+rVV10", "program": "dft", "known_error": "In our tests its isomer shifts missed 27 measured ones by 0.12 mm/s on average, and its splittings were typically a quarter off, and too large for tin(II)."}, "notes": ["The parameters are for atoms at rest. Velocities are for the γ ray of 23.87 keV. The splitting has the sign of eQVzz, for the excited level's tabulated quadrupole moment Q of −132 mb (Stone, IAEA, INDC(NDS)-0833, 2021).", "The isomer shift is against CaSnO₃ or SnO₂, from the density at the nucleus by a straight line that is fitted to the measured shifts of 27 sites. How well it ranks similar crystals hasn't been tested.", "Spin–orbit coupling is left out, which can move the gradients at and beside In, Sn and Sb. In our tests it moved some heavy elements' by next to nothing, and Bi's in Bi₂Se₃ by over half."], "structure": {"cell": {"a": 4.888, "c": 18.296}, "sites": [["In", "3a", 0, 0, 0], ["Sn", "3a", 0, 0, 0.4709], ["Sb", "3a", 0, 0, 0.63], ["Se", "3a", 0, 0, 0.1468]], "relaxed_in": "r²SCAN+rVV10", "starting_structure": "a calculated one from the Alexandria database"}, "values": {"sites": {"Sn": {"isomer_shift_mm_per_s": 3.27, "quadrupole_splitting_mm_per_s": 1.55, "Vzz_1e21_V_per_m2": -18.7, "asymmetry": 0, "Vzz_axis": "along c (towards a neighbouring Sb)"}}}, "ground_state": {"method": "r²SCAN+rVV10", "program": "dft", "energy_above_hull_meV_per_atom": 110, "magnetic_order": "none"}, "notes_on_the_results": {"notes": ["By Löwdin's projections, Sn's valence shell holds 1.77 s and 1.96 p electrons, of which the p orbital along the axis of Vzz holds 0.79 electrons, and the two across it 0.58 each on average. These counts move charge from anions to cations, so they compare only between sites with like neighbours, and to about 0.03 electron. In our tests such counts followed large changes of a gradient, but not always those of about 10%. In a few test crystals an s electron was worth about +3.6 mm/s of shift, and a p electron −0.4.", "The remaining notes are on the crystal's structure and ground state.", "Spin–orbit coupling takes the ground state's density of states at the Fermi level from 0.06 to 0.03 per eV per atom."]}, "run_times": {"this_property": ["r²SCAN+rVV10 single point with electric field gradients, 2 runs (4 atoms): 16 s (4,000 k-points) and 29 s (8,640 k-points) on 16 vCPUs (AMD EPYC).", "r²SCAN+rVV10 single point (4 atoms, 1,936 k-points): 35 s on 4 vCPUs (AMD EPYC).", "Together these used 14 vCPU-minutes."]}}